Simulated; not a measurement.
{"formula": "Rb5I4Br", "space_group": "Immm", "property": "refractive index and optical absorption", "method": {"name": "r²SCAN+rVV10 by independent particles, moved to HSE06's gap, without excitons, local fields, phonons or spin–orbit coupling", "program": "dft", "known_error": "In our tests on 54 crystals with direct gaps over 1.2 eV, it missed the refractive index measured below the gap by 3% on average, while Abbe numbers were about a quarter too high, and absorption near the edge was often only half the measured."}, "notes": ["The onsets rest on HSE06's gap, which is too narrow in such halides, and leave out excitons, which lower a real edge and so take back part of that error. In our tests on five, that gap lay from 1.5 eV under the measured edge of absorption to 0.3 above it.", "The remaining notes are on the crystal's structure and ground state.", "The gap of a halide in r²SCAN+rVV10 is typically 25 to 35% too narrow, by our tests.", "With spin–orbit coupling a gap in r²SCAN+rVV10 is usually too narrow, so it needn't be nearer the real one than the gap without."], "caution": "Some of these results are doubtful; see the notes after them.", "structure": {"cell": {"a": 5.09, "b": 7.226, "c": 25.522}, "sites": [["Rb", "2a", 0, 0, 0], ["Rb", "4i", 0, 0, 0.2022], ["Rb", "4i", 0, 0, 0.4078], ["I", "4j", 0.5, 0, 0.1001], ["I", "4j", 0.5, 0, 0.3043], ["Br", "2d", 0.5, 0, 0.5]], "relaxed_in": "r²SCAN+rVV10", "starting_structure": "a calculated one from the Alexandria database"}, "values": {"refractive_index_at_long_wavelengths": 1.68, "electronic_permittivity": 2.83, "refractive_index_at_589_nm": 1.72, "birefringence_at_long_wavelengths": 0.002, "birefringence_at_589_nm": 0.002, "abbe_number": 29, "onset_of_direct_absorption_at_1_per_μm_eV": 4.95, "onset_above_band_gap_eV": 0.04, "onset_of_direct_absorption_at_10_per_μm_eV": 5.88, "direct_absorption_at_589_nm_per_μm": 0, "efficiency_of_an_ideal_solar_cell_0.5_μm_thick_by_direct_absorption_percent": 0.0}, "ground_state": {"method": "r²SCAN+rVV10", "program": "dft", "energy_above_hull_meV_per_atom": 5, "magnetic_order": "none"}, "notes_on_the_results": {"notes": ["Every transition is moved up by 0.52 eV, which makes the least direct gap 4.91 eV, as in HSE06. That is also its band gap.", "The transition across r²SCAN+rVV10's least direct gap, at Γ, is allowed: its Kane energy 2|p|²/m is 4.30 eV, as a mean over polarisations (6.4 along a, 6.5 along b and 0.00 along c). That is summed over the 2 transitions within about 0.03 eV of the lowest. Another strong transition lies only 0.08 eV higher, and isn't counted.", "The polarisations' onsets lie close together: their spread, from where one reaches 1 per μm to where all do, is 0.07 eV.", "Up to 12 eV, the mean ε₂, smoothed by 0.1 eV, has peaks of 4.9 at 7.1 eV and 4.6 at 8.9 eV.", "Spin–orbit coupling, which is left out, narrows the least direct gap by 0.32 eV, and may move the onsets by as much."]}, "run_times": {"this_property": ["HSE06 single point with band energies (10 atoms, 15 k-points, bands at 5 k-points): 12 s on 16 vCPUs (AMD EPYC).", "r²SCAN+rVV10 single point with independent-particle optics (10 atoms, 40 k-points, 20-point k-mesh for the optics, 137 bands, k·p interpolation between the k-points): 92 s on 4 vCPUs (Intel Xeon).", "r²SCAN+rVV10 single point with independent-particle optics (10 atoms, 40 k-points, 1 k-point for the optics, 35 empty bands): 53 s on 4 vCPUs (Intel Xeon).", "Together these used 13 vCPU-minutes."]}}